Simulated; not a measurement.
{"formula": "As2TeSe2", "space_group": "C2/m", "property": "point defect", "of": {"defect": "Se vacancy", "site": ["Se", "4i", 0.1373, 0, 0.9653]}, "method": {"name": "HSE06 supercell at one k-point, with the atoms held where r²SCAN+rVV10 left them after a search in PBEsol, and corrected for its size, with r²SCAN+rVV10's changes of energy in a larger supercell of 100 atoms at four k-points", "program": "VASP 6.6.1, with our DFT code for the band gap and the permittivities, our DFT code for the step to the valence-band top, and pydefect 0.10.1 for the correction", "known_error": "Seven anion vacancies' levels were 0.5 eV from measured ones on average; those tests had no larger supercell. Any check of this hybrid's levels against measurement, here or in the notes, used r²SCAN's step from the supercell's highest filled level to the valence-band top. None was repeated with the hybrid's own step, which is used here. That step is calculated in our DFT code, and is taken to be the same in VASP. The hybrid's difference from r²SCAN was taken in the first supercell, in which the perfect crystal differs by 0.18 Å (root mean square) from the crystal's own cell. It is assumed to hold for the unmoved crystal too, which wasn't tested, so the levels' places in the gap are less sure."}, "notes": ["The remaining notes are on the crystal's structure and ground state.", "Without spin–orbit coupling, a narrow gap in r²SCAN+rVV10 of a compound of Sb, Te, Hg or Tl can be too wide as well as too narrow."], "caution": "Some of these results are doubtful; see the notes after them.", "values": {"host_band_gap_eV": 1.0, "stable_charges": [2, 0], "further_charges_may_be_stable": true, "transition_levels": [{"charges": "+2/0", "above_valence_band_eV": 0.57, "below_conduction_band_eV": 0.43}]}, "structure": {"cell": {"a": 14.327, "b": 3.842, "c": 9.507, "beta": 94.86}, "sites": [["As", "4i", 0.1178, 0, 0.4333], ["As", "4i", 0.2952, 0, 0.8632], ["Te", "4i", 0.4738, 0, 0.7213], ["Se", "4i", 0.1373, 0, 0.9653], ["Se", "4i", 0.2662, 0, 0.3298]], "relaxed_in": "r²SCAN+rVV10", "starting_structure": "a calculated one, made by putting other elements into a structure from the Materials Project or the Crystallography Open Database and relaxing it with the learned potential PET-OMat"}, "ground_state": {"method": "r²SCAN+rVV10", "program": "our DFT code", "energy_above_hull_meV_per_atom": 2, "magnetic_order": "none"}, "notes_on_the_results": {"notes": ["Charges from +2 to 0 were calculated, in a supercell of 50 atoms whose images lie 9.5 Å apart. There, at one mean-value k-point, away from Γ, VASP relaxed eight defect structures with PBEsol, and then, with r²SCAN+rVV10, the best at each charge that the defect held. A relaxation stops, often at its first step in the second functional, once it is predicted to gain under 4 meV more in the first or 8 meV in the second, and that gain is counted. One that runs out of steps may have up to 50 meV left. The size correction (after Kumagai and Oba) uses a static permittivity of 16 to 173 by axis. Of two sites it is on the one that is lowest at a charge of +2, by 0.30 eV in PBEsol. Its other charges were started only there, and on another site its levels may differ.", "VASP then ran HSE06 on three of the defect's structures and on the perfect cell, with the atoms held. Those are the states that were stable in r²SCAN or might become so, and the hybrid hasn't tested any other charge. The valence-band top is the perfect cell's highest level, moved by HSE06's own step from its k-point to the true top, and the gap of 1.0 eV is HSE06's by our DFT code. These values leave out spin–orbit coupling, which narrows the ground state's gap by 0.06 eV. The step from the perfect cell's highest filled level to the valence-band top is 0.20 eV, by two HSE06 runs in our DFT code on r²SCAN+rVV10's structures: the perfect supercell at its one k-point, and the crystal's own cell on a k-mesh. Having only one k-point shifts that level, usually downwards through the exact exchange, and counting the step from it cancels that error.", "With r²SCAN+rVV10, VASP also relaxed the states that the first supercell counted, and that come within 1 eV of being stable, in a larger supercell, of 100 atoms whose images lie 14.3 Å apart, and corrected them likewise. That changed their energies by +0.24 eV at +2, +0.17 eV at +1 and +0.14 eV at 0. Those relaxations had one k-point, and the energies are from a last single point on a shifted 2×2×2 mesh, which is four k-points. In the first supercell the perfect crystal's atoms relaxed by 0.18 Å (root mean square) from the structure that gives its band edges, and in the larger by only 0.01 Å. So the first move is taken to be an artefact of that cell's one k-point, and those changes include undoing it. The search for the defect's site and structures, and for the charges that it holds, was made in the first cell, so a lower site or state may have been missed, and the bond lengths that are given here are rough. HSE06 wasn't run in that cell, and its energies at those charges are given the same changes.", "As the Fermi level rises through the gap, the defect's charge goes from +2 to 0. (+2/0) lies 0.57 eV above the valence-band top and 0.43 eV below the conduction-band bottom. It takes more than one electron at once (negative U), and there the charge +1 lies 0.16 eV higher. No negative state was found to be stable in the gap.", "At a charge of +2, its 3 nearest As (at first 2.54 to 2.65 Å away) move by up to 0.2 Å outwards. At a charge of 0, its 3 nearest As (at first 2.54 to 2.65 Å away) move by up to 0.2 Å outwards and 0.4 Å inwards.", "No run was made at a negative charge, since the search stops where PBEsol shows no level of the defect's own for more electrons, so such a state isn't ruled out."]}, "run_times": {"this_property": ["Our DFT code, r²SCAN single point, 2 runs (10 atoms): 8 s (40 k-points) and 13 s (144 k-points) on 4 vCPUs (AMD EPYC).", "Our DFT code, r²SCAN single point with band energies (10 atoms, 108 k-points, bands at 158 k-points): 12 s on 16 vCPUs (AMD EPYC).", "Our DFT code, r²SCAN single point with band energies, 4 runs (10 atoms): from 11 s (108 k-points, bands at 11 k-points) to 17 s (80 k-points, bands at 4 k-points) on 4 vCPUs (AMD EPYC), summing to 56 s.", "Our DFT code, HSE06 single point with band energies (10 atoms, 60 k-points, bands at 8 k-points): 3.5 min on 16 vCPUs (AMD EPYC).", "Our DFT code, r²SCAN DFPT Γ-point phonons, permittivity and Born charges with their ground state (10 atoms, 108 k-points, further k-points of its own for the field's response): 2.0 min on 16 vCPUs (AMD EPYC).", "Our DFT code, r²SCAN DFPT Γ-point phonons with their ground state (10 atoms, 432 k-points): 2.4 min on 16 vCPUs (AMD EPYC).", "pydefect, finite-size charge corrections, 11 runs: 2 to 4 s each on 4 vCPUs, summing to 28 s.", "Our DFT code, HSE06 single point of the perfect supercell for the step to the valence-band top (50 atoms, 1 k-point): 9 s on 16 vCPUs (Intel Xeon).", "Our DFT code, HSE06 single point with band edges for the step to the valence-band top (10 atoms, 84 k-points): 10 s on 16 vCPUs (Intel Xeon).", "Its runs, timed or not, include those on the perfect crystal, and the semilocal search for the defect's structures."]}}